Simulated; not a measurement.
{"material": "Hf₄CuSi₄ on AlSb(110)", "family": "metallic compounds on III–V and II–VI semiconductors", "design": {"semiconductor": "AlSb", "face": "(110)", "contact": "Hf4CuSi4"}, "name": "Hf₄CuSi₄ on AlSb(110)", "semiconductor": "AlSb", "semiconductor_face": "(110)", "contact": "Hf4CuSi4", "contact_structure": "relaxed from COD 7213544", "contact_space_group": "C2/m", "spin": "none, so any magnetic order is left out", "terminating_element": null, "segregated_element": null, "method": "Periodic cells of alternating semiconductor and contact, each with two interfaces and its own orientation of the contact, which takes the strain. The learned potential PET-MAD chose each cell's endings and arrangement. Our DFT code then relaxed all but the semiconductor's middle in r²SCAN (PAW, 480 eV). A barrier joins r²SCAN's Fermi level to the bulk's HSE06 band edges through the electrostatic potential in that middle, with spin–orbit coupling in the valence edge. It and the interface energy are means of the cell's two interfaces. The interface energy is against the bulk semiconductor and the strained contact, whose strain energy is the learned potential's, at the chemical potentials given, which are in the middle of any range that is left free, and against the pure element for any added atoms. That with no reservoir has each cell at the potentials that favour it least, of those that the two crystals allow. A relaxation has settled once its forces are under 0.12 eV/Å and the next step promises under 0.03 eV, or once they are under 0.35 eV/Å and two steps have gained under 0.03 eV.", "check_against_measurements": {"summary": "This method failed its comparison with measurements on such contacts. Against 47 published barriers of cleanly laid contacts on III–V crystals, nearly all pure metals and two on an antimony-covered face, it was 0.30 eV off (root mean square), and 0.19 eV too low on average. The difference between two contacts on one crystal was 0.22 eV off, which is worse than the 0.17 eV of predicting none, though the difference between two semiconductors under one metal did beat that. These compounds, the ordered alloys and interface energies are unchecked. So these values are this method's, and aren't known to be a real contact's.", "properties": {}}, "notes": ["every interface is clean and at 0 K; the search lets the outer 3 to 4 Å of each crystal mix, which for a reactive metal can take up most or all of the contact, as that may be only 11 Å thick", "the search is short and can miss the lowest arrangement, and the barriers have no image lowering or band bending", "the k-mesh is shifted to leave out the zone's centre, so states at a band's very edge aren't sampled; a negative barrier means that the Fermi level lies in the band, and its size is rough", "VASP supplied the band edges' small steps from the k-mesh to the true extrema, and the spin–orbit shift"], "electron_barrier_eV": 0.79, "hole_barrier_eV": 0.78, "hse06_band_gap_eV": 1.57, "interface_energy_J_per_m2": 0.58, "interface_energy_with_no_reservoir_J_per_m2": 1.83, "values_are": "means over the cells", "cells_without_a_result": 0, "barrier_standard_error_eV": 0.07, "barrier_standard_error_is": "from the 0.14 eV by which such a contact's cells usually scatter", "chemical_potentials_against_the_elements_eV": {"Al": -0.27, "Sb": -0.27, "Hf": -0.6, "Cu": -2.38, "Si": -0.6}, "cells": [{"contact_face": "(001)", "contact_strains_percent": [2.5, -2.8], "area_angstrom2": 108.0, "formula": "Al47Cu6Hf50Sb49Si48", "electron_barrier_eV": 0.84, "hole_barrier_eV": 0.73, "interface_energy_J_per_m2": 0.5, "rough_electron_barriers_at_the_semiconductors_upper_and_lower_faces_from_the_field_in_its_middle_eV": [0.75, 0.93], "k_mesh": [4, 2, 1], "largest_force_eV_per_angstrom": 0.117, "relaxation_settled": true, "thickest_mixed_layer_angstrom": 0.5, "contact_atoms": 104, "contact_atoms_over_3.6_angstrom_from_the_semiconductors": 74, "structure_from_the_learned_potential": {"lattice_angstrom": [[4.37, 6.18, 0.0], [-13.11, 6.18, 0.0], [-4.658, -0.181, 42.018]], "species": ["Hf", "Hf", "Si", "Hf", "Si", "Hf", "Si", "Si", "Si", "Hf", "Si", "Hf", "Hf", "Hf", "Si", "Hf", "Si", "Hf", "Hf", "Hf", "Si", "Si", "Si", "Si", "Al", "Al", "Al", "Hf", "Sb", "Sb", "Sb", "Sb", "Sb", "Sb", "Al", "Sb", "Sb", "Al", "Al", "Al", "Al", "Al", "Sb", "Sb", "Al", "Al", "Sb", "Sb", "Al", "Al", "Al", "Al", "Sb", "Sb", "Sb", "Sb", "Al", "Al", "Al", "Al", "Sb", "Sb", "Sb", "Sb", "Al", "Al", "Al", "Al", "Sb", "Sb", "Sb", "Sb", "Al", "Al", "Al", "Al", "Sb", "Sb", "Sb", "Sb", "Al", "Al", "Al", "Al", "Sb", "Sb", "Sb", "Sb", "Al", "Al", "Al", "Al", "Sb", "Sb", "Sb", "Sb", "Sb", "Al", "Sb", "Al", "Al", "Sb", "Al", "Sb", "Al", "Sb", "Al", "Sb", "Al", "Al", "Sb", "Sb", "Sb", "Sb", "Al", "Sb", "Al", "Sb", "Sb", "Hf", "Al", "Al", "Si", "Si", "Hf", "Si", "Hf", "Si", "Hf", "Hf", "Si", "Hf", "Hf", "Si", "Si", "Si", "Si", "Si", "Si", "Hf", "Hf", "Hf", "Hf", "Hf", "Si", "Hf", "Si", "Si", "Si", "Si", "Si", "Si", "Hf", "Hf", "Hf", "Hf", "Hf", "Hf", "Hf", "Hf", "Hf", "Hf", "Hf", "Hf", "Si", "Si", "Si", "Si", "Si", "Si", "Cu", "Cu", "Cu", "Cu", "Cu", "Cu", "Si", "Si", "Si", "Si", "Si", "Si", "Hf", "Hf", "Hf", "Hf", "Hf", "Hf", "Hf", "Hf", "Hf", "Hf", "Hf", "Hf", "Si", "Si", "Si", "Si", "Si", "Si"], "cartesian_positions_angstrom": [[-2.181, 1.18, -15.908], [-2.879, 8.407, -15.908], [-2.846, 3.931, -15.93], [-10.224, 6.286, -15.873], [-5.773, 8.003, -15.906], [0.002, 4.254, -15.885], [-0.672, 6.979, -15.913], [-7.951, 4.91, -15.892], [-10.863, 9.066, -15.864], [-5.121, 5.255, -15.857], [-8.704, 12.101, -15.85], [-7.979, 9.441, -15.836], [0.578, 1.663, -14.088], [-4.39, 2.682, -14.096], [-9.6, 8.141, -14.072], [-7.323, 6.757, -14.079], [-4.452, 7.26, -14.072], [-2.238, 5.805, -14.075], [-5.192, 9.874, -14.054], [2.844, 4.739, -13.968], [0.58, 6.257, -13.976], [-1.705, 3.139, -13.904], [-7.428, 11.384, -13.832], [-6.79, 4.032, -13.816], [0.11, 4.288, -12.634], [-4.816, 5.238, -12.61], [-9.494, 6.005, -12.272], [-8.133, 9.388, -12.248], [-1.74, 1.126, -12.108], [-1.873, 7.937, -12.086], [-5.793, 7.88, -11.764], [-10.959, 8.348, -11.752], [-4.326, 4.513, -9.982], [-8.723, 11.042, -9.907], [-2.148, 2.876, -9.921], [-0.104, 4.644, -9.911], [-8.744, 4.806, -9.865], [-6.618, 3.135, -9.84], [-6.51, 9.43, -9.594], [2.201, 3.402, -9.408], [-4.341, 6.09, -7.743], [-0.074, 6.197, -7.673], [-2.242, 7.741, -7.673], [-2.208, 1.495, -7.647], [-8.681, 6.191, -7.624], [-13.083, 6.215, -7.607], [-6.496, 7.686, -7.601], [-10.876, 7.7, -7.567], [-6.555, 9.27, -5.463], [-6.555, 3.09, -5.463], [-10.925, 9.27, -5.463], [-2.185, 3.09, -5.463], [-8.74, 4.635, -5.463], [-4.37, 4.635, -5.463], [-8.74, 10.816, -5.463], [0.0, 4.635, -5.463], [-8.74, 6.18, -3.278], [-4.37, 6.18, -3.278], [0.0, 0.0, -3.278], [0.0, 6.18, -3.278], [-6.555, 7.725, -3.278], [-2.185, 7.725, -3.278], [-10.925, 7.725, -3.278], [-2.185, 1.545, -3.278], [-6.555, 9.27, -1.092], [-6.555, 3.09, -1.092], [-10.925, 9.27, -1.092], [-2.185, 3.09, -1.092], [-8.74, 4.635, -1.092], [-4.37, 4.635, -1.092], [-8.74, 10.816, -1.092], [0.0, 4.635, -1.092], [-8.74, 6.18, 1.092], [-4.37, 6.18, 1.092], [0.0, 0.0, 1.092], [0.0, 6.18, 1.092], [-6.555, 7.725, 1.092], [-2.185, 7.725, 1.092], [-10.925, 7.725, 1.092], [-2.185, 1.545, 1.092], [-6.555, 9.27, 3.278], [-6.555, 3.09, 3.278], [2.185, 3.09, 3.278], [-2.185, 3.09, 3.278], [-8.74, 4.635, 3.278], [-4.37, 4.635, 3.278], [-8.74, 10.816, 3.278], [0.0, 4.635, 3.278], [-8.74, 6.18, 5.463], [-4.37, 6.18, 5.463], [0.0, 0.0, 5.463], [0.0, 6.18, 5.463], [-6.555, 7.725, 5.463], [-2.185, 7.725, 5.463], [-10.925, 7.725, 5.463], [-2.185, 1.545, 5.463], [-8.738, 4.565, 7.584], [-6.609, 9.308, 7.574], [-8.783, 10.806, 7.625], [2.164, 3.087, 7.64], [-2.17, 3.078, 7.642], [-0.014, 4.631, 7.661], [-2.143, 9.24, 7.699], [-4.341, 4.644, 7.712], [-8.719, 6.148, 9.675], [-6.574, 7.718, 9.712], [-0.034, 6.245, 9.772], [-2.148, 1.501, 9.79], [-4.276, 6.32, 9.819], [-8.767, 12.259, 9.842], [-10.955, 7.669, 9.83], [-2.137, 7.889, 10.012], [-8.46, 4.538, 11.821], [-3.408, 3.216, 11.877], [-6.467, 9.152, 11.977], [-8.523, 10.804, 12.039], [1.287, 2.589, 12.195], [0.118, 5.154, 12.211], [-4.911, 6.452, 12.48], [-9.351, 7.333, 12.514], [-1.972, 9.136, 12.678], [-1.249, 1.945, 12.96], [-2.552, 7.216, 14.144], [-7.617, 8.368, 14.191], [-12.18, 6.689, 14.238], [-9.947, 5.264, 14.218], [0.239, 7.61, 14.239], [2.453, 6.15, 14.284], [-1.985, 4.569, 14.266], [-7.082, 5.595, 14.256], [-4.76, 4.193, 14.257], [-4.821, 8.743, 14.289], [-10.032, 9.709, 14.347], [0.326, 3.237, 14.463], [-6.449, 7.485, 16.101], [-1.343, 6.466, 16.131], [3.763, 5.453, 16.166], [-8.646, 4.438, 16.12], [-3.561, 3.333, 16.136], [-9.306, 7.148, 16.119], [-2.045, 9.179, 16.106], [-4.187, 6.106, 16.121], [-7.114, 10.23, 16.143], [-1.328, 1.963, 16.186], [1.539, 2.302, 16.238], [0.9, 5.088, 16.267], [-2.612, 7.306, 17.986], [0.276, 3.169, 18.058], [-7.711, 8.332, 17.985], [-4.811, 4.208, 17.978], [2.5, 6.278, 18.058], [-9.894, 5.255, 17.993], [-4.858, 8.708, 17.996], [-1.962, 4.576, 18.037], [-9.95, 9.734, 18.062], [-7.046, 5.609, 18.008], [0.24, 7.663, 18.053], [-12.144, 6.622, 18.087], [0.889, 5.064, 19.881], [-9.3, 7.126, 19.848], [-4.208, 6.093, 19.833], [-1.302, 1.97, 19.894], [-7.116, 10.209, 19.848], [-2.025, 9.184, 19.838], [-1.446, 6.532, 19.937], [1.478, 2.413, 19.967], [-6.53, 7.563, 19.916], [-3.633, 3.446, 19.932], [3.663, 5.498, 19.979], [-8.718, 4.473, 19.92], [-1.892, 4.571, 21.153], [-12.079, 6.635, 21.157], [-6.981, 5.606, 21.124], [0.296, 7.668, 21.156], [-9.899, 9.718, 21.158], [-4.797, 8.696, 21.125], [-5.237, 6.734, 22.325], [-2.334, 2.612, 22.374], [-10.34, 7.76, 22.35], [-7.426, 3.644, 22.326], [-0.152, 5.705, 22.358], [-8.161, 10.852, 22.336], [-7.57, 8.205, 22.421], [-4.657, 4.086, 22.424], [0.438, 3.054, 22.452], [-9.755, 5.115, 22.419], [-2.475, 7.177, 22.424], [2.62, 6.146, 22.458], [-1.829, 4.571, 24.253], [-12.026, 6.624, 24.237], [-6.921, 5.609, 24.209], [0.36, 7.654, 24.274], [-9.837, 9.718, 24.241], [-4.734, 8.693, 24.23], [-4.066, 5.963, 24.268], [-1.145, 1.852, 24.31], [-9.164, 6.986, 24.281], [-1.877, 9.065, 24.265], [1.018, 4.932, 24.289], [-6.978, 10.096, 24.262]]}, "structure_relaxed_in_r2scan": {"lattice_angstrom": [[4.37, 6.18, 0.0], [-13.11, 6.18, 0.0], [-4.639, -0.179, 42.064]], "species": ["Hf", "Hf", "Si", "Hf", "Si", "Hf", "Si", "Si", "Si", "Hf", "Si", "Hf", "Hf", "Hf", "Si", "Hf", "Si", "Hf", "Hf", "Hf", "Si", "Si", "Si", "Si", "Al", "Al", "Al", "Hf", "Sb", "Sb", "Sb", "Sb", "Sb", "Sb", "Al", "Sb", "Sb", "Al", "Al", "Al", "Al", "Al", "Sb", "Sb", "Al", "Al", "Sb", "Sb", "Al", "Al", "Al", "Al", "Sb", "Sb", "Sb", "Sb", "Al", "Al", "Al", "Al", "Sb", "Sb", "Sb", "Sb", "Al", "Al", "Al", "Al", "Sb", "Sb", "Sb", "Sb", "Al", "Al", "Al", "Al", "Sb", "Sb", "Sb", "Sb", "Al", "Al", "Al", "Al", "Sb", "Sb", "Sb", "Sb", "Al", "Al", "Al", "Al", "Sb", "Sb", "Sb", "Sb", "Sb", "Al", "Sb", "Al", "Al", "Sb", "Al", "Sb", "Al", "Sb", "Al", "Sb", "Al", "Al", "Sb", "Sb", "Sb", "Sb", "Al", "Sb", "Al", "Sb", "Sb", "Hf", "Al", "Al", "Si", "Si", "Hf", "Si", "Hf", "Si", "Hf", "Hf", "Si", "Hf", "Hf", "Si", "Si", "Si", "Si", "Si", "Si", "Hf", "Hf", "Hf", "Hf", "Hf", "Si", "Hf", "Si", "Si", "Si", "Si", "Si", "Si", "Hf", "Hf", "Hf", "Hf", "Hf", "Hf", "Hf", "Hf", "Hf", "Hf", "Hf", "Hf", "Si", "Si", "Si", "Si", "Si", "Si", "Cu", "Cu", "Cu", "Cu", "Cu", "Cu", "Si", "Si", "Si", "Si", "Si", "Si", "Hf", "Hf", "Hf", "Hf", "Hf", "Hf", "Hf", "Hf", "Hf", "Hf", "Hf", "Hf", "Si", "Si", "Si", "Si", "Si", "Si"], "cartesian_positions_angstrom": [[-2.173, 1.168, -15.908], [-2.893, 8.377, -15.889], [-2.854, 3.91, -15.932], [-10.215, 6.276, -15.893], [-5.768, 7.99, -15.939], [0.001, 4.256, -15.919], [-0.67, 6.982, -15.931], [-7.952, 4.901, -15.925], [-10.866, 9.055, -15.902], [-5.137, 5.258, -15.917], [-8.699, 12.083, -15.879], [-7.988, 9.413, -15.88], [0.604, 1.643, -14.107], [-4.376, 2.678, -14.055], [-9.603, 8.133, -14.118], [-7.324, 6.756, -14.104], [-4.464, 7.221, -14.091], [-2.213, 5.791, -14.063], [-5.19, 9.852, -14.075], [2.863, 4.729, -13.995], [0.568, 6.247, -14.025], [-1.66, 3.153, -13.968], [-7.415, 11.348, -13.886], [-6.749, 4.064, -13.894], [0.123, 4.302, -12.641], [-4.796, 5.186, -12.626], [-9.505, 5.993, -12.3], [-8.162, 9.381, -12.24], [-1.89, 1.217, -12.169], [-1.834, 7.878, -12.034], [-5.834, 7.854, -11.762], [-10.957, 8.328, -11.73], [-4.346, 4.554, -9.951], [-8.735, 11.037, -9.925], [-2.18, 2.927, -9.906], [-0.123, 4.694, -9.917], [-8.761, 4.801, -9.847], [-6.622, 3.148, -9.817], [-6.513, 9.404, -9.594], [2.165, 3.418, -9.422], [-4.345, 6.105, -7.726], [-0.068, 6.216, -7.667], [-2.239, 7.749, -7.654], [-2.194, 1.504, -7.649], [-8.7, 6.198, -7.617], [-13.079, 6.208, -7.618], [-6.508, 7.691, -7.586], [-10.89, 7.715, -7.574], [-6.555, 9.27, -5.463], [-6.555, 3.09, -5.463], [-10.925, 9.27, -5.463], [-2.185, 3.09, -5.463], [-8.74, 4.635, -5.463], [-4.37, 4.635, -5.463], [-8.74, 10.816, -5.463], [0.0, 4.635, -5.463], [-8.74, 6.18, -3.278], [-4.37, 6.18, -3.278], [0.0, 0.0, -3.278], [0.0, 6.18, -3.278], [-6.555, 7.725, -3.278], [-2.185, 7.725, -3.278], [-10.925, 7.725, -3.278], [-2.185, 1.545, -3.278], [-6.555, 9.27, -1.092], [-6.555, 3.09, -1.092], [-10.925, 9.27, -1.092], [-2.185, 3.09, -1.092], [-8.74, 4.635, -1.092], [-4.37, 4.635, -1.092], [-8.74, 10.816, -1.092], [0.0, 4.635, -1.092], [-8.74, 6.18, 1.092], [-4.37, 6.18, 1.092], [0.0, 0.0, 1.092], [0.0, 6.18, 1.092], [-6.555, 7.725, 1.092], [-2.185, 7.725, 1.092], [-10.925, 7.725, 1.092], [-2.185, 1.545, 1.092], [-6.555, 9.27, 3.278], [-6.555, 3.09, 3.278], [2.185, 3.09, 3.278], [-2.185, 3.09, 3.278], [-8.74, 4.635, 3.278], [-4.37, 4.635, 3.278], [-8.74, 10.816, 3.278], [0.0, 4.635, 3.278], [-8.74, 6.18, 5.463], [-4.37, 6.18, 5.463], [0.0, 0.0, 5.463], [0.0, 6.18, 5.463], [-6.555, 7.725, 5.463], [-2.185, 7.725, 5.463], [-10.925, 7.725, 5.463], [-2.185, 1.545, 5.463], [-8.778, 4.574, 7.593], [-6.642, 9.289, 7.603], [-8.794, 10.814, 7.614], [2.147, 3.109, 7.617], [-2.174, 3.086, 7.644], [-0.029, 4.655, 7.644], [-2.172, 9.265, 7.69], [-4.356, 4.648, 7.706], [-8.868, 6.131, 9.712], [-6.674, 7.673, 9.746], [-0.076, 6.269, 9.774], [-2.159, 1.502, 9.776], [-4.324, 6.338, 9.809], [-8.792, 12.24, 9.849], [-11.042, 7.723, 9.789], [-2.191, 7.925, 9.99], [-8.461, 4.51, 11.868], [-3.429, 3.233, 11.908], [-6.472, 9.084, 12.01], [-8.541, 10.747, 12.02], [1.318, 2.631, 12.186], [0.09, 5.157, 12.172], [-4.886, 6.471, 12.472], [-9.265, 7.396, 12.404], [-1.953, 9.068, 12.668], [-1.251, 1.911, 12.905], [-2.562, 7.194, 14.156], [-7.626, 8.348, 14.223], [-12.195, 6.691, 14.201], [-9.914, 5.318, 14.164], [0.229, 7.611, 14.247], [2.45, 6.133, 14.266], [-1.999, 4.565, 14.257], [-7.052, 5.596, 14.254], [-4.748, 4.178, 14.278], [-4.808, 8.765, 14.282], [-10.015, 9.715, 14.375], [0.326, 3.216, 14.461], [-6.412, 7.484, 16.096], [-1.33, 6.454, 16.141], [3.778, 5.451, 16.164], [-8.622, 4.44, 16.108], [-3.538, 3.32, 16.153], [-9.289, 7.127, 16.135], [-2.018, 9.16, 16.108], [-4.162, 6.096, 16.133], [-7.077, 10.253, 16.093], [-1.307, 1.94, 16.2], [1.549, 2.282, 16.235], [0.913, 5.071, 16.256], [-2.613, 7.314, 18.008], [0.276, 3.168, 18.071], [-7.705, 8.354, 17.986], [-4.806, 4.203, 17.998], [2.496, 6.275, 18.071], [-9.896, 5.252, 18.003], [-4.855, 8.716, 18.008], [-1.959, 4.578, 18.043], [-9.96, 9.74, 18.064], [-7.041, 5.611, 18.021], [0.246, 7.668, 18.075], [-12.141, 6.633, 18.102], [0.894, 5.057, 19.886], [-9.296, 7.119, 19.845], [-4.207, 6.09, 19.833], [-1.293, 1.961, 19.902], [-7.103, 10.21, 19.852], [-2.016, 9.178, 19.849], [-1.433, 6.529, 19.954], [1.488, 2.414, 19.975], [-6.523, 7.565, 19.915], [-3.62, 3.442, 19.95], [3.674, 5.49, 19.976], [-8.704, 4.477, 19.93], [-1.875, 4.566, 21.161], [-12.08, 6.634, 21.164], [-6.964, 5.604, 21.123], [0.311, 7.66, 21.17], [-9.886, 9.72, 21.166], [-4.785, 8.695, 21.121], [-5.226, 6.734, 22.328], [-2.33, 2.608, 22.375], [-10.325, 7.756, 22.34], [-7.414, 3.646, 22.335], [-0.142, 5.701, 22.366], [-8.145, 10.848, 22.349], [-7.552, 8.2, 22.423], [-4.641, 4.086, 22.443], [0.454, 3.048, 22.464], [-9.738, 5.117, 22.43], [-2.456, 7.177, 22.44], [2.639, 6.142, 22.472], [-1.816, 4.561, 24.25], [-11.988, 6.615, 24.23], [-6.898, 5.595, 24.222], [0.378, 7.64, 24.282], [-9.812, 9.697, 24.253], [-4.706, 8.675, 24.245], [-4.047, 5.968, 24.269], [-1.13, 1.836, 24.303], [-9.137, 6.988, 24.269], [-1.857, 9.054, 24.281], [1.044, 4.917, 24.293], [-6.953, 10.069, 24.27]]}}, {"contact_face": "(001)", "contact_strains_percent": [2.5, -2.8], "area_angstrom2": 108.0, "formula": "Al48Cu6Hf51Sb48Si48", "electron_barrier_eV": 0.68, "hole_barrier_eV": 0.89, "interface_energy_J_per_m2": 0.5, "k_mesh": [4, 2, 1], "largest_force_eV_per_angstrom": 0.105, "relaxation_settled": true, "thickest_mixed_layer_angstrom": 0.6, "contact_atoms": 105, "contact_atoms_over_3.6_angstrom_from_the_semiconductors": 77, "structure_from_the_learned_potential": {"lattice_angstrom": [[4.37, 6.18, 0.0], [-13.11, 6.18, 0.0], [-6.429, 0.755, 42.352]], "species": ["Si", "Hf", "Si", "Hf", "Si", "Si", "Si", "Hf", "Hf", "Si", "Hf", "Hf", "Hf", "Hf", "Si", "Hf", "Hf", "Hf", "Si", "Si", "Hf", "Si", "Si", "Si", "Al", "Hf", "Al", "Al", "Al", "Sb", "Sb", "Sb", "Sb", "Sb", "Sb", "Al", "Sb", "Sb", "Al", "Al", "Al", "Al", "Al", "Sb", "Sb", "Al", "Al", "Sb", "Sb", "Al", "Al", "Al", "Al", "Sb", "Sb", "Sb", "Sb", "Al", "Al", "Al", "Al", "Sb", "Sb", "Sb", "Sb", "Al", "Al", "Al", "Al", "Sb", "Sb", "Sb", "Sb", "Al", "Al", "Al", "Al", "Sb", "Sb", "Sb", "Sb", "Al", "Al", "Al", "Al", "Sb", "Sb", "Sb", "Sb", "Al", "Al", "Al", "Al", "Sb", "Sb", "Sb", "Sb", "Al", "Sb", "Al", "Sb", "Sb", "Al", "Sb", "Al", "Al", "Sb", "Al", "Al", "Sb", "Sb", "Al", "Sb", "Sb", "Al", "Sb", "Sb", "Sb", "Al", "Al", "Al", "Hf", "Hf", "Si", "Hf", "Si", "Hf", "Si", "Hf", "Si", "Hf", "Si", "Hf", "Si", "Hf", "Si", "Si", "Si", "Hf", "Hf", "Hf", "Si", "Hf", "Si", "Hf", "Hf", "Si", "Si", "Si", "Si", "Si", "Si", "Si", "Hf", "Hf", "Hf", "Hf", "Hf", "Hf", "Hf", "Hf", "Hf", "Hf", "Hf", "Hf", "Si", "Si", "Si", "Si", "Si", "Si", "Cu", "Cu", "Cu", "Cu", "Cu", "Cu", "Si", "Si", "Si", "Si", "Si", "Si", "Hf", "Hf", "Hf", "Hf", "Hf", "Hf", "Hf", "Hf", "Hf", "Hf", "Hf", "Hf", "Si", "Si", "Si", "Si", "Si", "Si"], "cartesian_positions_angstrom": [[-2.632, 3.376, -16.291], [0.515, 6.992, -16.254], [1.028, 4.409, -16.237], [-3.174, 5.942, -16.228], [-1.882, 8.509, -16.238], [-5.482, 7.512, -16.183], [-9.134, 6.456, -16.152], [-0.252, 1.843, -16.143], [-6.797, 4.902, -16.126], [-8.461, 11.617, -16.116], [-9.754, 9.051, -16.09], [-6.055, 10.097, -16.078], [-0.98, 4.43, -14.492], [-7.452, 7.572, -14.436], [-1.404, 7.024, -14.464], [-11.086, 6.547, -14.367], [-4.581, 3.389, -14.404], [2.596, 5.506, -14.345], [-5.123, 6.045, -14.296], [-2.261, 2.0, -14.29], [-3.784, 8.533, -14.307], [-8.088, 10.247, -14.168], [1.348, 3.048, -14.182], [-8.744, 4.998, -14.097], [-3.086, 5.619, -12.931], [-6.582, 4.838, -12.409], [-0.109, 5.806, -12.228], [-8.615, 11.808, -12.081], [-8.92, 6.534, -12.056], [-1.836, 8.146, -12.056], [2.222, 7.183, -11.86], [-6.444, 7.772, -11.819], [-11.286, 7.723, -11.779], [-4.25, 4.808, -10.129], [-8.712, 4.759, -9.928], [-2.253, 2.974, -9.877], [-0.119, 4.583, -9.828], [-8.737, 10.661, -9.714], [-6.483, 9.276, -9.676], [-6.425, 3.3, -9.693], [2.079, 3.11, -9.647], [-4.321, 6.117, -7.728], [-0.049, 6.148, -7.651], [-2.187, 7.754, -7.662], [-2.24, 1.508, -7.656], [-8.698, 6.199, -7.639], [4.325, 6.167, -7.63], [-6.477, 7.675, -7.587], [-10.943, 7.654, -7.587], [-6.555, 9.27, -5.463], [-6.555, 3.09, -5.463], [-10.925, 9.27, -5.463], [-2.185, 3.09, -5.463], [-8.74, 4.635, -5.463], [-4.37, 4.635, -5.463], [-8.74, 10.816, -5.463], [0.0, 4.635, -5.463], [-8.74, 6.18, -3.278], [-4.37, 6.18, -3.278], [0.0, 0.0, -3.278], [0.0, 6.18, -3.278], [-6.555, 7.725, -3.278], [-2.185, 7.725, -3.278], [-10.925, 7.725, -3.278], [-2.185, 1.545, -3.278], [-6.555, 9.27, -1.092], [-6.555, 3.09, -1.092], [-10.925, 9.27, -1.092], [-2.185, 3.09, -1.092], [-8.74, 4.635, -1.092], [-4.37, 4.635, -1.092], [-8.74, 10.816, -1.092], [0.0, 4.635, -1.092], [-8.74, 6.18, 1.092], [-4.37, 6.18, 1.092], [0.0, 0.0, 1.092], [0.0, 6.18, 1.092], [-6.555, 7.725, 1.092], [-2.185, 7.725, 1.092], [-10.925, 7.725, 1.092], [-2.185, 1.545, 1.092], [-6.555, 9.27, 3.278], [-6.555, 3.09, 3.278], [2.185, 3.09, 3.278], [-2.185, 3.09, 3.278], [-8.74, 4.635, 3.278], [-4.37, 4.635, 3.278], [-8.74, 10.816, 3.278], [0.0, 4.635, 3.278], [-8.74, 6.18, 5.463], [-4.37, 6.18, 5.463], [0.0, 0.0, 5.463], [0.0, 6.18, 5.463], [-6.555, 7.725, 5.463], [-2.185, 7.725, 5.463], [-10.925, 7.725, 5.463], [-2.185, 1.545, 5.463], [-6.592, 3.189, 7.533], [-4.34, 4.585, 7.579], [-2.154, 3.068, 7.623], [0.031, 4.581, 7.643], [-8.8, 4.673, 7.651], [-6.594, 9.278, 7.652], [-8.77, 10.798, 7.676], [-10.913, 9.179, 7.736], [-0.018, 6.301, 9.647], [-2.225, 7.817, 9.648], [-4.348, 6.15, 9.692], [-8.882, 6.215, 9.818], [-2.104, 1.48, 9.846], [-6.56, 7.69, 9.853], [-8.607, 12.299, 9.881], [-10.968, 7.906, 10.136], [-4.453, 4.7, 11.921], [-2.281, 9.251, 11.923], [-8.583, 10.532, 11.991], [-8.893, 4.677, 11.994], [-0.872, 5.704, 12.119], [-4.905, 8.049, 12.067], [-2.307, 2.854, 12.172], [0.66, 3.27, 12.233], [-8.126, 7.764, 12.454], [2.084, 6.01, 12.544], [-6.067, 7.845, 14.196], [-3.608, 6.436, 14.233], [-8.908, 12.06, 14.247], [-6.577, 10.469, 14.242], [-9.791, 6.878, 14.243], [-10.31, 9.509, 14.29], [0.456, 4.759, 14.35], [0.029, 7.47, 14.364], [-2.344, 8.903, 14.357], [-7.28, 5.348, 14.339], [-3.089, 3.785, 14.445], [-0.823, 2.244, 14.458], [-8.587, 10.558, 16.117], [-9.299, 5.411, 16.113], [-5.609, 6.438, 16.125], [2.165, 5.918, 16.163], [-8.02, 7.971, 16.121], [-4.378, 9.002, 16.143], [-1.99, 7.466, 16.195], [-11.656, 6.941, 16.167], [0.913, 3.344, 16.238], [-5.08, 3.859, 16.243], [-1.437, 4.905, 16.265], [-2.742, 2.327, 16.295], [-2.404, 8.939, 18.042], [-3.113, 3.805, 18.106], [-6.043, 7.904, 17.994], [-8.955, 12.017, 18.023], [-9.673, 6.872, 18.007], [0.547, 4.823, 18.082], [-7.328, 5.344, 18.033], [-3.684, 6.381, 18.069], [-6.604, 10.49, 18.019], [-0.761, 2.243, 18.125], [-10.22, 9.456, 18.077], [-0.048, 7.397, 18.114], [-1.432, 4.89, 19.927], [2.209, 5.92, 19.912], [-5.096, 3.854, 19.9], [-8.001, 7.973, 19.854], [-4.372, 9.002, 19.862], [-11.641, 6.943, 19.876], [-2.059, 7.575, 19.982], [-2.786, 2.421, 20.017], [-5.693, 6.542, 19.945], [-8.603, 10.659, 19.957], [-9.336, 5.505, 19.937], [0.866, 3.449, 20.002], [-3.692, 6.315, 21.182], [-0.06, 7.34, 21.206], [-7.336, 5.291, 21.154], [-10.252, 9.405, 21.174], [-6.613, 10.438, 21.151], [-0.788, 2.192, 21.206], [-4.614, 10.2, 22.335], [-5.334, 5.049, 22.372], [-8.26, 9.168, 22.343], [1.932, 7.112, 22.417], [1.206, 1.962, 22.379], [-1.697, 6.078, 22.418], [-9.611, 6.703, 22.433], [-5.951, 7.738, 22.43], [-8.881, 11.854, 22.463], [-3.029, 3.62, 22.492], [0.601, 4.647, 22.497], [-2.301, 8.769, 22.453], [-3.706, 6.256, 24.278], [-0.073, 7.279, 24.324], [-7.36, 5.226, 24.226], [-10.274, 9.345, 24.261], [-6.642, 10.374, 24.223], [-0.803, 2.139, 24.304], [-4.262, 8.84, 24.265], [-5.006, 3.68, 24.315], [-7.93, 7.804, 24.263], [2.273, 5.744, 24.352], [-11.59, 6.773, 24.303], [-1.368, 4.717, 24.375]]}, "structure_relaxed_in_r2scan": {"lattice_angstrom": [[4.37, 6.18, 0.0], [-13.11, 6.18, 0.0], [-6.405, 0.747, 42.363]], "species": ["Si", "Hf", "Si", "Hf", "Si", "Si", "Si", "Hf", "Hf", "Si", "Hf", "Hf", "Hf", "Hf", "Si", "Hf", "Hf", "Hf", "Si", "Si", "Hf", "Si", "Si", "Si", "Al", "Hf", "Al", "Al", "Al", "Sb", "Sb", "Sb", "Sb", "Sb", "Sb", "Al", "Sb", "Sb", "Al", "Al", "Al", "Al", "Al", "Sb", "Sb", "Al", "Al", "Sb", "Sb", "Al", "Al", "Al", "Al", "Sb", "Sb", "Sb", "Sb", "Al", "Al", "Al", "Al", "Sb", "Sb", "Sb", "Sb", "Al", "Al", "Al", "Al", "Sb", "Sb", "Sb", "Sb", "Al", "Al", "Al", "Al", "Sb", "Sb", "Sb", "Sb", "Al", "Al", "Al", "Al", "Sb", "Sb", "Sb", "Sb", "Al", "Al", "Al", "Al", "Sb", "Sb", "Sb", "Sb", "Al", "Sb", "Al", "Sb", "Sb", "Al", "Sb", "Al", "Al", "Sb", "Al", "Al", "Sb", "Sb", "Al", "Sb", "Sb", "Al", "Sb", "Sb", "Sb", "Al", "Al", "Al", "Hf", "Hf", "Si", "Hf", "Si", "Hf", "Si", "Hf", "Si", "Hf", "Si", "Hf", "Si", "Hf", "Si", "Si", "Si", "Hf", "Hf", "Hf", "Si", "Hf", "Si", "Hf", "Hf", "Si", "Si", "Si", "Si", "Si", "Si", "Si", "Hf", "Hf", "Hf", "Hf", "Hf", "Hf", "Hf", "Hf", "Hf", "Hf", "Hf", "Hf", "Si", "Si", "Si", "Si", "Si", "Si", "Cu", "Cu", "Cu", "Cu", "Cu", "Cu", "Si", "Si", "Si", "Si", "Si", "Si", "Hf", "Hf", "Hf", "Hf", "Hf", "Hf", "Hf", "Hf", "Hf", "Hf", "Hf", "Hf", "Si", "Si", "Si", "Si", "Si", "Si"], "cartesian_positions_angstrom": [[-2.642, 3.351, -16.272], [0.483, 6.964, -16.229], [1.0, 4.379, -16.224], [-3.186, 5.918, -16.208], [-1.915, 8.493, -16.212], [-5.502, 7.503, -16.171], [-9.135, 6.453, -16.15], [-0.269, 1.821, -16.147], [-6.809, 4.886, -16.129], [-8.474, 11.611, -16.11], [-9.76, 9.051, -16.105], [-6.078, 10.089, -16.078], [-0.989, 4.38, -14.445], [-7.455, 7.552, -14.401], [-1.444, 7.003, -14.448], [-11.075, 6.529, -14.385], [-4.595, 3.357, -14.386], [2.573, 5.471, -14.364], [-5.149, 6.017, -14.327], [-2.288, 1.956, -14.302], [-3.82, 8.487, -14.241], [-8.108, 10.217, -14.151], [1.351, 2.994, -14.217], [-8.769, 4.955, -14.116], [-3.135, 5.616, -12.97], [-6.564, 4.853, -12.395], [-0.147, 5.897, -12.213], [-8.594, 11.809, -12.105], [-8.893, 6.509, -12.097], [-1.845, 8.18, -12.008], [2.225, 7.162, -11.842], [-6.244, 7.82, -11.869], [-11.245, 7.716, -11.782], [-4.228, 4.829, -10.123], [-8.704, 4.812, -9.91], [-2.258, 2.969, -9.873], [-0.113, 4.581, -9.839], [-8.713, 10.658, -9.736], [-6.453, 9.278, -9.719], [-6.425, 3.353, -9.668], [2.098, 3.116, -9.658], [-4.317, 6.12, -7.735], [-0.044, 6.151, -7.667], [-2.183, 7.768, -7.667], [-2.227, 1.508, -7.643], [-8.685, 6.229, -7.636], [4.333, 6.161, -7.652], [-6.463, 7.704, -7.591], [-10.942, 7.671, -7.58], [-6.555, 9.27, -5.463], [-6.555, 3.09, -5.463], [-10.925, 9.27, -5.463], [-2.185, 3.09, -5.463], [-8.74, 4.635, -5.463], [-4.37, 4.635, -5.463], [-8.74, 10.816, -5.463], [0.0, 4.635, -5.463], [-8.74, 6.18, -3.278], [-4.37, 6.18, -3.278], [0.0, 0.0, -3.278], [0.0, 6.18, -3.278], [-6.555, 7.725, -3.278], [-2.185, 7.725, -3.278], [-10.925, 7.725, -3.278], [-2.185, 1.545, -3.278], [-6.555, 9.27, -1.092], [-6.555, 3.09, -1.092], [-10.925, 9.27, -1.092], [-2.185, 3.09, -1.092], [-8.74, 4.635, -1.092], [-4.37, 4.635, -1.092], [-8.74, 10.816, -1.092], [0.0, 4.635, -1.092], [-8.74, 6.18, 1.092], [-4.37, 6.18, 1.092], [0.0, 0.0, 1.092], [0.0, 6.18, 1.092], [-6.555, 7.725, 1.092], [-2.185, 7.725, 1.092], [-10.925, 7.725, 1.092], [-2.185, 1.545, 1.092], [-6.555, 9.27, 3.278], [-6.555, 3.09, 3.278], [2.185, 3.09, 3.278], [-2.185, 3.09, 3.278], [-8.74, 4.635, 3.278], [-4.37, 4.635, 3.278], [-8.74, 10.816, 3.278], [0.0, 4.635, 3.278], [-8.74, 6.18, 5.463], [-4.37, 6.18, 5.463], [0.0, 0.0, 5.463], [0.0, 6.18, 5.463], [-6.555, 7.725, 5.463], [-2.185, 7.725, 5.463], [-10.925, 7.725, 5.463], [-2.185, 1.545, 5.463], [-6.585, 3.192, 7.539], [-4.333, 4.597, 7.573], [-2.143, 3.081, 7.625], [0.037, 4.602, 7.638], [-8.792, 4.663, 7.612], [-6.58, 9.266, 7.666], [-8.754, 10.803, 7.672], [-10.909, 9.184, 7.739], [-0.013, 6.335, 9.654], [-2.214, 7.847, 9.656], [-4.309, 6.139, 9.716], [-8.858, 6.218, 9.76], [-2.077, 1.485, 9.819], [-6.524, 7.686, 9.857], [-8.576, 12.311, 9.884], [-10.931, 7.91, 10.12], [-4.421, 4.651, 11.896], [-2.312, 9.313, 11.91], [-8.619, 10.475, 11.949], [-8.925, 4.728, 11.957], [-0.834, 5.716, 12.09], [-4.949, 8.156, 12.143], [-2.34, 2.797, 12.199], [0.686, 3.284, 12.286], [-8.116, 7.742, 12.473], [2.096, 5.988, 12.528], [-6.096, 7.834, 14.244], [-3.673, 6.456, 14.265], [-8.889, 12.084, 14.233], [-6.592, 10.486, 14.217], [-9.816, 6.917, 14.269], [-10.275, 9.541, 14.323], [0.479, 4.776, 14.387], [0.012, 7.479, 14.371], [-2.372, 8.902, 14.322], [-7.342, 5.367, 14.343], [-3.11, 3.803, 14.447], [-0.825, 2.28, 14.478], [-8.578, 10.575, 16.128], [-9.324, 5.418, 16.135], [-5.641, 6.421, 16.154], [2.189, 5.927, 16.163], [-8.023, 7.969, 16.152], [-4.4, 8.986, 16.13], [-2.002, 7.456, 16.187], [-11.661, 6.956, 16.172], [0.928, 3.354, 16.253], [-5.105, 3.853, 16.245], [-1.429, 4.902, 16.26], [-2.751, 2.336, 16.288], [-2.416, 8.947, 18.048], [-3.118, 3.822, 18.118], [-6.048, 7.91, 18.022], [-8.948, 12.042, 18.051], [-9.68, 6.887, 18.038], [0.555, 4.844, 18.1], [-7.345, 5.351, 18.057], [-3.7, 6.395, 18.074], [-6.607, 10.512, 18.04], [-0.768, 2.276, 18.135], [-10.222, 9.468, 18.107], [-0.06, 7.417, 18.118], [-1.425, 4.892, 19.943], [2.218, 5.927, 19.921], [-5.094, 3.854, 19.909], [-8.001, 7.965, 19.878], [-4.362, 9.0, 19.877], [-11.634, 6.95, 19.889], [-2.062, 7.57, 19.988], [-2.788, 2.429, 20.024], [-5.699, 6.536, 19.961], [-8.6, 10.657, 19.966], [-9.338, 5.501, 19.963], [0.867, 3.46, 20.012], [-3.696, 6.303, 21.188], [-0.06, 7.335, 21.212], [-7.337, 5.271, 21.166], [-10.25, 9.395, 21.179], [-6.619, 10.421, 21.162], [-0.788, 2.19, 21.212], [-4.619, 10.185, 22.353], [-5.338, 5.032, 22.383], [-8.265, 9.157, 22.365], [1.937, 7.104, 22.423], [1.211, 1.952, 22.389], [-1.698, 6.068, 22.427], [-9.607, 6.688, 22.452], [-5.96, 7.715, 22.45], [-8.879, 11.846, 22.479], [-3.035, 3.606, 22.514], [0.601, 4.632, 22.515], [-2.313, 8.75, 22.474], [-3.704, 6.221, 24.286], [-0.058, 7.244, 24.332], [-7.357, 5.19, 24.239], [-10.27, 9.312, 24.274], [-6.634, 10.344, 24.25], [-0.791, 2.106, 24.304], [-4.268, 8.806, 24.282], [-5.007, 3.649, 24.32], [-7.925, 7.779, 24.272], [2.285, 5.716, 24.356], [-11.573, 6.749, 24.308], [-1.355, 4.702, 24.385]]}}, {"contact_face": "(001)", "contact_strains_percent": [4.2, -4.5], "area_angstrom2": 108.0, "formula": "Al51Cu6Hf51Sb49Si48", "electron_barrier_eV": 0.79, "hole_barrier_eV": 0.78, "interface_energy_J_per_m2": 0.46, "depth_of_the_deepest_atom_whose_bonding_differs_from_the_bulks_angstrom": 4.3, "k_mesh": [4, 4, 1], "largest_force_eV_per_angstrom": 0.071, "relaxation_settled": true, "thickest_mixed_layer_angstrom": 0.5, "contact_atoms": 105, "contact_atoms_over_3.6_angstrom_from_the_semiconductors": 73, "structure_from_the_learned_potential": {"lattice_angstrom": [[8.74, 6.18, 0.0], [-8.74, 6.18, 0.0], [-3.44, -1.272, 43.039]], "species": ["Hf", "Hf", "Si", "Si", "Si", "Si", "Si", "Hf", "Hf", "Hf", "Hf", "Si", "Hf", "Si", "Hf", "Si", "Hf", "Hf", "Hf", "Si", "Si", "Si", "Hf", "Si", "Al", "Al", "Hf", "Hf", "Al", "Sb", "Al", "Sb", "Sb", "Sb", "Sb", "Sb", "Sb", "Sb", "Al", "Al", "Al", "Al", "Al", "Al", "Sb", "Al", "Sb", "Al", "Sb", "Sb", "Sb", "Sb", "Sb", "Al", "Sb", "Al", "Al", "Al", "Al", "Al", "Al", "Al", "Sb", "Sb", "Sb", "Sb", "Al", "Al", "Al", "Al", "Sb", "Sb", "Sb", "Sb", "Al", "Al", "Al", "Al", "Sb", "Sb", "Sb", "Sb", "Al", "Al", "Al", "Al", "Sb", "Sb", "Sb", "Sb", "Al", "Al", "Al", "Al", "Sb", "Sb", "Sb", "Sb", "Al", "Al", "Al", "Al", "Sb", "Sb", "Sb", "Sb", "Al", "Al", "Al", "Sb", "Sb", "Sb", "Sb", "Al", "Sb", "Sb", "Al", "Al", "Sb", "Sb", "Al", "Al", "Sb", "Hf", "Al", "Al", "Al", "Hf", "Hf", "Si", "Hf", "Si", "Hf", "Si", "Si", "Hf", "Si", "Hf", "Si", "Hf", "Hf", "Si", "Hf", "Si", "Si", "Si", "Si", "Hf", "Hf", "Si", "Hf", "Si", "Si", "Si", "Si", "Si", "Si", "Hf", "Hf", "Hf", "Hf", "Hf", "Hf", "Hf", "Hf", "Hf", "Hf", "Hf", "Hf", "Si", "Si", "Si", "Si", "Si", "Si", "Cu", "Cu", "Cu", "Cu", "Cu", "Cu", "Si", "Si", "Si", "Si", "Si", "Si", "Hf", "Hf", "Hf", "Hf", "Hf", "Hf", "Hf", "Hf", "Hf", "Hf", "Hf", "Hf", "Si", "Si", "Si", "Si", "Si", "Si"], "cartesian_positions_angstrom": [[-2.555, 5.3, -18.436], [4.676, 4.218, -18.432], [-2.714, 2.4, -18.431], [-1.254, 9.629, -18.438], [-4.203, 7.535, -18.421], [-7.119, 5.485, -18.4], [3.093, 6.488, -18.37], [0.332, 7.344, -18.364], [7.61, 6.326, -18.36], [1.802, 2.195, -18.336], [3.242, 9.4, -18.32], [0.23, 4.476, -18.321], [-2.285, 7.95, -16.633], [-3.46, 3.701, -16.578], [-5.24, 5.94, -16.553], [-2.235, 10.776, -16.557], [-0.841, 2.809, -16.502], [0.551, 10.08, -16.504], [4.935, 7.061, -16.5], [2.162, 7.645, -16.422], [-0.77, 5.716, -16.406], [-7.98, 6.692, -16.382], [2.145, 4.888, -16.382], [-4.898, 8.756, -16.357], [3.156, 9.404, -15.104], [1.775, 2.268, -14.959], [7.348, 6.327, -14.731], [0.219, 7.592, -14.594], [-2.874, 2.646, -14.351], [4.442, 5.09, -14.296], [-2.093, 9.509, -14.296], [0.121, 4.516, -14.174], [-3.97, 5.138, -14.08], [0.359, 10.47, -13.639], [2.193, 1.704, -12.208], [2.216, 7.753, -12.202], [-2.147, 7.839, -12.041], [6.535, 7.644, -11.984], [0.016, 6.208, -11.938], [4.307, 6.151, -11.886], [-8.602, 6.244, -11.826], [-4.388, 6.37, -11.817], [2.142, 9.23, -9.937], [2.177, 3.103, -9.901], [-4.399, 4.611, -9.828], [-2.176, 3.114, -9.841], [-0.0, 4.644, -9.81], [-2.125, 9.291, -9.798], [4.382, 4.58, -9.777], [0.029, 10.841, -9.715], [2.196, 7.746, -7.692], [2.195, 1.567, -7.692], [6.546, 7.733, -7.666], [-4.381, 6.168, -7.639], [-2.188, 7.711, -7.647], [4.358, 6.181, -7.633], [0.013, 6.208, -7.617], [0.012, 0.052, -7.579], [-2.185, 9.27, -5.463], [2.185, 3.09, -5.463], [2.185, 9.27, -5.463], [-2.185, 3.09, -5.463], [-4.37, 4.635, -5.463], [0.0, 10.816, -5.463], [0.0, 4.635, -5.463], [4.37, 4.635, -5.463], [0.0, 0.0, -3.278], [4.37, 6.18, -3.278], [-4.37, 6.18, -3.278], [0.0, 6.18, -3.278], [-2.185, 7.725, -3.278], [-6.555, 7.725, -3.278], [2.185, 7.725, -3.278], [6.555, 7.725, -3.278], [2.185, 3.09, -1.092], [-2.185, 3.09, -1.092], [-2.185, 9.27, -1.092], [2.185, 9.27, -1.092], [0.0, 10.816, -1.092], [4.37, 4.635, -1.092], [-4.37, 4.635, -1.092], [0.0, 4.635, -1.092], [4.37, 6.18, 1.092], [0.0, 6.18, 1.092], [0.0, 0.0, 1.092], [-4.37, 6.18, 1.092], [-6.555, 7.725, 1.092], [6.555, 7.725, 1.092], [-2.185, 7.725, 1.092], [2.185, 7.725, 1.092], [-2.185, 3.09, 3.278], [2.185, 9.27, 3.278], [2.185, 3.09, 3.278], [-2.185, 9.27, 3.278], [4.37, 4.635, 3.278], [0.0, 4.635, 3.278], [0.0, 10.816, 3.278], [-4.37, 4.635, 3.278], [0.0, 6.18, 5.463], [-4.37, 6.18, 5.463], [4.37, 6.18, 5.463], [0.0, 0.0, 5.463], [6.555, 7.725, 5.463], [2.185, 7.725, 5.463], [-6.555, 7.725, 5.463], [-2.185, 7.725, 5.463], [2.107, 3.233, 7.449], [-2.148, 3.268, 7.518], [-2.164, 9.358, 7.522], [4.357, 4.633, 7.647], [-0.001, 10.846, 7.653], [-4.407, 4.664, 7.75], [0.001, 4.807, 7.754], [2.206, 9.164, 7.755], [1.88, 1.566, 9.573], [-2.201, 8.067, 9.794], [-4.36, 6.628, 9.918], [8.354, 6.145, 9.96], [-1.928, 2.243, 10.051], [2.532, 7.656, 10.194], [3.964, 5.408, 10.208], [0.64, 4.016, 10.37], [1.83, 10.705, 10.597], [-4.122, 3.998, 10.843], [-0.931, 6.214, 11.235], [6.365, 5.009, 11.312], [3.402, 3.061, 11.341], [4.626, 7.562, 12.443], [1.675, 5.634, 12.483], [-3.038, 5.806, 12.524], [-5.711, 6.598, 12.588], [0.081, 8.054, 12.632], [-1.339, 3.583, 12.624], [1.267, 2.753, 12.644], [7.342, 6.948, 12.654], [-2.737, 8.665, 12.656], [4.34, 4.865, 12.728], [0.069, 10.793, 12.756], [2.836, 9.794, 12.772], [-1.067, 6.278, 14.466], [3.292, 3.155, 14.484], [-3.845, 7.055, 14.509], [-3.951, 4.179, 14.499], [-2.373, 1.916, 14.525], [0.565, 4.048, 14.519], [3.45, 6.087, 14.537], [-6.724, 5.041, 14.549], [6.245, 5.226, 14.544], [0.408, 1.119, 14.563], [-0.918, 9.108, 14.588], [1.844, 8.284, 14.628], [-2.927, 5.817, 16.394], [1.445, 2.745, 16.421], [-0.047, 7.847, 16.445], [4.341, 4.782, 16.405], [2.92, 9.946, 16.425], [7.264, 6.852, 16.429], [-1.324, 3.557, 16.425], [-5.694, 6.652, 16.446], [1.582, 5.616, 16.459], [-2.811, 8.696, 16.443], [4.506, 7.676, 16.46], [0.135, 10.758, 16.456], [3.292, 3.198, 18.32], [-1.088, 6.274, 18.328], [6.202, 5.254, 18.312], [1.834, 8.349, 18.319], [0.386, 1.139, 18.313], [-3.977, 4.23, 18.315], [-3.767, 6.996, 18.34], [0.6, 3.914, 18.346], [-0.862, 9.059, 18.35], [3.52, 5.969, 18.348], [-6.672, 4.941, 18.349], [-2.303, 1.855, 18.345], [-2.813, 8.738, 19.591], [1.56, 5.65, 19.599], [0.104, 10.795, 19.589], [4.475, 7.713, 19.593], [-5.72, 6.678, 19.596], [-1.349, 3.587, 19.596], [-0.399, 5.322, 20.851], [-4.766, 8.42, 20.837], [2.524, 7.387, 20.848], [-1.857, 10.48, 20.837], [-3.302, 3.267, 20.841], [-7.681, 6.348, 20.833], [1.281, 2.94, 20.872], [-3.079, 6.042, 20.875], [4.203, 5.015, 20.875], [-0.176, 8.09, 20.869], [7.105, 7.065, 20.864], [2.749, 10.157, 20.879], [-2.819, 8.765, 22.724], [1.532, 5.676, 22.736], [0.07, 10.814, 22.726], [4.473, 7.758, 22.75], [-5.742, 6.708, 22.724], [-1.375, 3.608, 22.746], [-1.228, 6.506, 22.794], [3.136, 3.435, 22.76], [1.663, 8.565, 22.767], [6.051, 5.489, 22.787], [-4.112, 4.448, 22.77], [0.201, 1.335, 22.759]]}, "structure_relaxed_in_r2scan": {"lattice_angstrom": [[8.74, 6.18, 0.0], [-8.74, 6.18, 0.0], [-3.462, -1.268, 43.046]], "species": ["Hf", "Hf", "Si", "Si", "Si", "Si", "Si", "Hf", "Hf", "Hf", "Hf", "Si", "Hf", "Si", "Hf", "Si", "Hf", "Hf", "Hf", "Si", "Si", "Si", "Hf", "Si", "Al", "Al", "Hf", "Hf", "Al", "Sb", "Al", "Sb", "Sb", "Sb", "Sb", "Sb", "Sb", "Sb", "Al", "Al", "Al", "Al", "Al", "Al", "Sb", "Al", "Sb", "Al", "Sb", "Sb", "Sb", "Sb", "Sb", "Al", "Sb", "Al", "Al", "Al", "Al", "Al", "Al", "Al", "Sb", "Sb", "Sb", "Sb", "Al", "Al", "Al", "Al", "Sb", "Sb", "Sb", "Sb", "Al", "Al", "Al", "Al", "Sb", "Sb", "Sb", "Sb", "Al", "Al", "Al", "Al", "Sb", "Sb", "Sb", "Sb", "Al", "Al", "Al", "Al", "Sb", "Sb", "Sb", "Sb", "Al", "Al", "Al", "Al", "Sb", "Sb", "Sb", "Sb", "Al", "Al", "Al", "Sb", "Sb", "Sb", "Sb", "Al", "Sb", "Sb", "Al", "Al", "Sb", "Sb", "Al", "Al", "Sb", "Hf", "Al", "Al", "Al", "Hf", "Hf", "Si", "Hf", "Si", "Hf", "Si", "Si", "Hf", "Si", "Hf", "Si", "Hf", "Hf", "Si", "Hf", "Si", "Si", "Si", "Si", "Hf", "Hf", "Si", "Hf", "Si", "Si", "Si", "Si", "Si", "Si", "Hf", "Hf", "Hf", "Hf", "Hf", "Hf", "Hf", "Hf", "Hf", "Hf", "Hf", "Hf", "Si", "Si", "Si", "Si", "Si", "Si", "Cu", "Cu", "Cu", "Cu", "Cu", "Cu", "Si", "Si", "Si", "Si", "Si", "Si", "Hf", "Hf", "Hf", "Hf", "Hf", "Hf", "Hf", "Hf", "Hf", "Hf", "Hf", "Hf", "Si", "Si", "Si", "Si", "Si", "Si"], "cartesian_positions_angstrom": [[-2.541, 5.309, -18.467], [4.701, 4.222, -18.428], [-2.697, 2.382, -18.435], [-1.219, 9.618, -18.431], [-4.194, 7.53, -18.421], [-7.1, 5.481, -18.404], [3.12, 6.488, -18.373], [0.349, 7.336, -18.372], [7.646, 6.32, -18.371], [1.816, 2.172, -18.358], [3.264, 9.38, -18.351], [0.244, 4.47, -18.329], [-2.282, 7.948, -16.644], [-3.44, 3.709, -16.617], [-5.228, 5.942, -16.563], [-2.214, 10.788, -16.567], [-0.816, 2.806, -16.519], [0.584, 10.09, -16.481], [4.946, 7.048, -16.516], [2.168, 7.657, -16.414], [-0.793, 5.724, -16.423], [-7.949, 6.687, -16.378], [2.163, 4.917, -16.387], [-4.891, 8.767, -16.396], [3.235, 9.413, -15.147], [1.805, 2.281, -14.992], [7.354, 6.311, -14.731], [0.188, 7.573, -14.608], [-2.876, 2.634, -14.385], [4.472, 5.096, -14.305], [-2.137, 9.436, -14.267], [0.148, 4.526, -14.192], [-3.867, 5.181, -14.114], [0.297, 10.416, -13.622], [2.166, 1.685, -12.221], [2.194, 7.771, -12.208], [-2.222, 7.851, -11.982], [6.52, 7.666, -11.965], [-0.037, 6.248, -11.935], [4.295, 6.165, -11.889], [-8.64, 6.228, -11.857], [-4.421, 6.338, -11.821], [2.133, 9.218, -9.931], [2.169, 3.101, -9.918], [-4.417, 4.601, -9.814], [-2.179, 3.127, -9.832], [-0.004, 4.651, -9.821], [-2.138, 9.304, -9.773], [4.366, 4.59, -9.771], [0.024, 10.851, -9.72], [2.18, 7.744, -7.677], [2.189, 1.576, -7.688], [6.542, 7.736, -7.658], [-4.387, 6.17, -7.645], [-2.192, 7.713, -7.63], [4.352, 6.186, -7.636], [0.005, 6.199, -7.63], [0.012, 0.048, -7.587], [-2.185, 9.27, -5.463], [2.185, 3.09, -5.463], [2.185, 9.27, -5.463], [-2.185, 3.09, -5.463], [-4.37, 4.635, -5.463], [0.0, 10.816, -5.463], [0.0, 4.635, -5.463], [4.37, 4.635, -5.463], [0.0, 0.0, -3.278], [4.37, 6.18, -3.278], [-4.37, 6.18, -3.278], [0.0, 6.18, -3.278], [-2.185, 7.725, -3.278], [-6.555, 7.725, -3.278], [2.185, 7.725, -3.278], [6.555, 7.725, -3.278], [2.185, 3.09, -1.092], [-2.185, 3.09, -1.092], [-2.185, 9.27, -1.092], [2.185, 9.27, -1.092], [0.0, 10.816, -1.092], [4.37, 4.635, -1.092], [-4.37, 4.635, -1.092], [0.0, 4.635, -1.092], [4.37, 6.18, 1.092], [0.0, 6.18, 1.092], [0.0, 0.0, 1.092], [-4.37, 6.18, 1.092], [-6.555, 7.725, 1.092], [6.555, 7.725, 1.092], [-2.185, 7.725, 1.092], [2.185, 7.725, 1.092], [-2.185, 3.09, 3.278], [2.185, 9.27, 3.278], [2.185, 3.09, 3.278], [-2.185, 9.27, 3.278], [4.37, 4.635, 3.278], [0.0, 4.635, 3.278], [0.0, 10.816, 3.278], [-4.37, 4.635, 3.278], [0.0, 6.18, 5.463], [-4.37, 6.18, 5.463], [4.37, 6.18, 5.463], [0.0, 0.0, 5.463], [6.555, 7.725, 5.463], [2.185, 7.725, 5.463], [-6.555, 7.725, 5.463], [-2.185, 7.725, 5.463], [2.126, 3.277, 7.4], [-2.144, 3.267, 7.547], [-2.141, 9.34, 7.53], [4.392, 4.638, 7.646], [0.028, 10.828, 7.653], [-4.404, 4.689, 7.741], [0.007, 4.819, 7.743], [2.244, 9.153, 7.755], [1.863, 1.613, 9.471], [-2.162, 8.018, 9.792], [-4.393, 6.709, 9.984], [8.37, 6.152, 9.949], [-1.948, 2.221, 10.065], [2.554, 7.617, 10.156], [3.991, 5.414, 10.21], [0.591, 3.963, 10.429], [1.852, 10.797, 10.648], [-4.145, 4.01, 10.817], [-0.908, 6.198, 11.265], [6.374, 5.05, 11.338], [3.36, 3.058, 11.355], [4.625, 7.533, 12.43], [1.694, 5.646, 12.501], [-3.042, 5.81, 12.533], [-5.678, 6.606, 12.641], [0.091, 8.059, 12.641], [-1.358, 3.565, 12.646], [1.267, 2.725, 12.661], [7.336, 6.955, 12.682], [-2.754, 8.664, 12.634], [4.332, 4.84, 12.722], [0.07, 10.797, 12.781], [2.847, 9.754, 12.775], [-1.085, 6.283, 14.478], [3.274, 3.188, 14.53], [-3.839, 7.078, 14.523], [-3.951, 4.202, 14.525], [-2.399, 1.917, 14.532], [0.554, 4.071, 14.51], [3.451, 6.096, 14.55], [-6.738, 5.061, 14.559], [6.237, 5.235, 14.552], [0.389, 1.124, 14.6], [-0.928, 9.104, 14.581], [1.835, 8.285, 14.648], [-2.918, 5.811, 16.411], [1.438, 2.743, 16.444], [-0.048, 7.846, 16.459], [4.341, 4.795, 16.427], [2.912, 9.945, 16.434], [7.262, 6.845, 16.452], [-1.323, 3.543, 16.427], [-5.699, 6.653, 16.467], [1.588, 5.611, 16.476], [-2.809, 8.697, 16.466], [4.501, 7.665, 16.474], [0.13, 10.75, 16.464], [3.283, 3.207, 18.317], [-1.099, 6.279, 18.326], [6.197, 5.258, 18.315], [1.827, 8.351, 18.323], [0.376, 1.146, 18.322], [-3.987, 4.236, 18.311], [-3.773, 7.004, 18.353], [0.582, 3.925, 18.356], [-0.872, 9.064, 18.367], [3.509, 5.978, 18.366], [-6.682, 4.949, 18.355], [-2.31, 1.862, 18.358], [-2.817, 8.734, 19.597], [1.554, 5.647, 19.61], [0.106, 10.794, 19.602], [4.479, 7.707, 19.599], [-5.721, 6.676, 19.605], [-1.357, 3.585, 19.604], [-0.4, 5.311, 20.854], [-4.765, 8.418, 20.838], [2.53, 7.379, 20.845], [-1.862, 10.471, 20.833], [-3.302, 3.252, 20.851], [-7.674, 6.343, 20.84], [1.281, 2.939, 20.881], [-3.081, 6.036, 20.888], [4.202, 5.021, 20.898], [-0.178, 8.079, 20.885], [7.108, 7.063, 20.884], [2.75, 10.155, 20.887], [-2.825, 8.773, 22.719], [1.517, 5.675, 22.741], [0.062, 10.818, 22.724], [4.462, 7.756, 22.756], [-5.747, 6.711, 22.731], [-1.385, 3.623, 22.745], [-1.246, 6.506, 22.786], [3.133, 3.435, 22.761], [1.667, 8.558, 22.755], [6.053, 5.484, 22.775], [-4.118, 4.446, 22.772], [0.206, 1.344, 22.762]]}}, {"contact_face": "(10-1)", "contact_strains_percent": [1.3, 1.2], "area_angstrom2": 81.0, "formula": "Al39Cu6Hf35Sb39Si28", "electron_barrier_eV": 0.85, "hole_barrier_eV": 0.72, "interface_energy_J_per_m2": 0.84, "k_mesh": [4, 4, 1], "largest_force_eV_per_angstrom": 0.071, "relaxation_settled": true, "thickest_mixed_layer_angstrom": 0.7, "contact_atoms": 69, "contact_atoms_over_3.6_angstrom_from_the_semiconductors": 45, "structure_from_the_learned_potential": {"lattice_angstrom": [[4.37, 6.18, 0.0], [-8.74, 6.18, 0.0], [-2.014, -1.898, 42.227]], "species": ["Si", "Si", "Si", "Si", "Cu", "Cu", "Hf", "Hf", "Si", "Si", "Hf", "Hf", "Hf", "Hf", "Si", "Si", "Hf", "Hf", "Al", "Al", "Al", "Sb", "Al", "Sb", "Hf", "Sb", "Al", "Sb", "Sb", "Al", "Sb", "Al", "Sb", "Al", "Al", "Sb", "Al", "Sb", "Al", "Sb", "Sb", "Sb", "Al", "Al", "Al", "Al", "Al", "Sb", "Sb", "Sb", "Al", "Al", "Al", "Sb", "Sb", "Sb", "Al", "Al", "Al", "Sb", "Sb", "Sb", "Al", "Al", "Al", "Sb", "Sb", "Sb", "Al", "Al", "Al", "Sb", "Sb", "Sb", "Al", "Al", "Al", "Sb", "Sb", "Sb", "Sb", "Sb", "Al", "Sb", "Al", "Al", "Al", "Sb", "Al", "Al", "Sb", "Sb", "Sb", "Hf", "Hf", "Sb", "Sb", "Al", "Al", "Hf", "Hf", "Si", "Si", "Hf", "Hf", "Hf", "Hf", "Si", "Si", "Hf", "Hf", "Cu", "Cu", "Si", "Si", "Si", "Si", "Hf", "Hf", "Si", "Si", "Hf", "Hf", "Hf", "Hf", "Si", "Si", "Hf", "Hf", "Si", "Si", "Cu", "Cu", "Si", "Si", "Hf", "Hf", "Si", "Si", "Hf", "Hf", "Hf", "Hf", "Si", "Si", "Hf", "Hf"], "cartesian_positions_angstrom": [[-0.74, 6.781, -18.752], [-2.904, 3.746, -18.672], [-0.922, 2.328, -18.625], [1.238, 5.399, -18.623], [-4.156, 9.177, -18.624], [-6.3, 6.137, -18.605], [-3.381, 6.349, -17.972], [-1.123, 9.424, -17.932], [-3.398, 10.976, -17.292], [-5.604, 7.93, -17.122], [1.473, 7.611, -17.04], [-0.716, 4.466, -16.993], [0.481, 1.263, -16.568], [2.656, 4.416, -16.535], [-1.278, 7.083, -16.52], [-3.328, 4.158, -16.351], [-5.6, 5.519, -15.757], [-3.364, 8.706, -15.738], [-0.575, 8.79, -15.06], [0.601, 6.189, -14.835], [-2.041, 2.608, -14.574], [0.634, 3.464, -14.511], [-5.864, 8.092, -14.522], [-3.97, 11.374, -14.473], [-2.313, 6.018, -14.417], [-4.271, 4.353, -13.294], [-0.13, 6.319, -12.249], [-2.354, 7.99, -12.236], [2.216, 7.681, -12.075], [-4.336, 12.343, -11.995], [-6.511, 7.691, -11.905], [-4.326, 6.315, -11.498], [-0.03, 4.724, -10.006], [-2.107, 3.042, -9.868], [2.152, 3.183, -9.858], [-4.364, 10.825, -9.817], [-2.194, 9.295, -9.832], [-4.303, 4.53, -9.589], [0.008, 6.157, -7.703], [-6.572, 7.776, -7.681], [-2.177, 7.709, -7.672], [2.206, 7.709, -7.66], [-4.35, 12.37, -7.628], [-4.391, 6.229, -7.559], [-2.185, 9.27, -5.463], [-6.555, 9.27, -5.463], [-2.185, 3.09, -5.463], [-4.37, 4.635, -5.463], [-4.37, 10.816, -5.463], [0.0, 4.635, -5.463], [-4.37, 6.18, -3.278], [-4.37, 12.361, -3.278], [0.0, 6.18, -3.278], [-2.185, 7.725, -3.278], [-6.555, 7.725, -3.278], [2.185, 7.725, -3.278], [-2.185, 9.27, -1.092], [-6.555, 9.27, -1.092], [-2.185, 3.09, -1.092], [-4.37, 4.635, -1.092], [-4.37, 10.816, -1.092], [0.0, 4.635, -1.092], [-4.37, 6.18, 1.092], [-8.74, 6.18, 1.092], [0.0, 6.18, 1.092], [-2.185, 7.725, 1.092], [-6.555, 7.725, 1.092], [2.185, 7.725, 1.092], [-2.185, 9.27, 3.278], [-6.555, 9.27, 3.278], [-2.185, 3.09, 3.278], [-4.37, 4.635, 3.278], [-4.37, 10.816, 3.278], [0.0, 4.635, 3.278], [-4.37, 6.18, 5.463], [-8.74, 6.18, 5.463], [0.0, 6.18, 5.463], [-2.185, 7.725, 5.463], [-6.555, 7.725, 5.463], [2.185, 7.725, 5.463], [-4.377, 4.671, 7.614], [-4.371, 10.752, 7.639], [-2.206, 3.091, 7.632], [-0.025, 4.614, 7.646], [2.154, 3.075, 7.646], [-2.173, 9.259, 7.67], [0.024, 6.261, 9.737], [-2.043, 1.484, 9.75], [-4.296, 6.103, 9.91], [-4.344, 12.175, 9.888], [-6.518, 7.746, 9.997], [-2.214, 7.842, 10.01], [-4.35, 3.759, 11.107], [-6.586, 5.331, 12.056], [-4.313, 8.324, 12.056], [-0.399, 5.443, 12.213], [3.394, 5.054, 12.258], [-2.316, 2.365, 12.295], [1.369, 2.021, 12.569], [-1.144, 8.289, 13.174], [-3.277, 5.36, 13.27], [-5.488, 6.841, 13.882], [-3.185, 9.87, 13.901], [1.541, 6.467, 14.25], [-0.592, 3.415, 14.285], [-8.214, 6.415, 14.572], [-5.974, 9.526, 14.644], [-3.292, 2.971, 14.674], [-1.129, 6.08, 14.886], [-3.359, 7.651, 15.468], [-5.523, 4.565, 15.48], [-0.359, 7.898, 16.179], [-2.586, 4.751, 16.189], [-3.757, 10.268, 16.224], [-5.958, 7.161, 16.235], [3.002, 5.482, 16.26], [0.823, 2.365, 16.268], [0.426, 4.977, 16.915], [-1.778, 1.9, 16.898], [-3.996, 3.468, 17.563], [-1.796, 6.556, 17.534], [-7.898, 6.222, 17.921], [-5.704, 9.316, 17.919], [-4.474, 6.133, 18.222], [-2.296, 9.216, 18.219], [0.35, 2.708, 18.569], [2.538, 5.806, 18.571], [0.317, 7.372, 19.181], [-1.867, 4.286, 19.18], [-6.43, 5.191, 19.887], [-4.241, 8.282, 19.898], [-1.074, 1.406, 19.918], [1.11, 4.493, 19.916], [-4.458, 3.796, 19.9], [-2.27, 6.888, 19.897], [-6.828, 7.798, 20.628], [-4.649, 10.877, 20.628], [1.885, 6.266, 21.269], [-0.311, 3.182, 21.273], [-2.04, 9.036, 21.562], [-4.228, 5.956, 21.55], [-2.984, 2.737, 21.874], [-0.788, 5.861, 21.886], [-6.91, 5.523, 22.216], [-4.723, 8.618, 22.263], [1.798, 4.006, 22.92], [-0.371, 0.91, 22.929]]}, "structure_relaxed_in_r2scan": {"lattice_angstrom": [[4.37, 6.18, 0.0], [-8.74, 6.18, 0.0], [-2.048, -1.878, 42.243]], "species": ["Si", "Si", "Si", "Si", "Cu", "Cu", "Hf", "Hf", "Si", "Si", "Hf", "Hf", "Hf", "Hf", "Si", "Si", "Hf", "Hf", "Al", "Al", "Al", "Sb", "Al", "Sb", "Hf", "Sb", "Al", "Sb", "Sb", "Al", "Sb", "Al", "Sb", "Al", "Al", "Sb", "Al", "Sb", "Al", "Sb", "Sb", "Sb", "Al", "Al", "Al", "Al", "Al", "Sb", "Sb", "Sb", "Al", "Al", "Al", "Sb", "Sb", "Sb", "Al", "Al", "Al", "Sb", "Sb", "Sb", "Al", "Al", "Al", "Sb", "Sb", "Sb", "Al", "Al", "Al", "Sb", "Sb", "Sb", "Al", "Al", "Al", "Sb", "Sb", "Sb", "Sb", "Sb", "Al", "Sb", "Al", "Al", "Al", "Sb", "Al", "Al", "Sb", "Sb", "Sb", "Hf", "Hf", "Sb", "Sb", "Al", "Al", "Hf", "Hf", "Si", "Si", "Hf", "Hf", "Hf", "Hf", "Si", "Si", "Hf", "Hf", "Cu", "Cu", "Si", "Si", "Si", "Si", "Hf", "Hf", "Si", "Si", "Hf", "Hf", "Hf", "Hf", "Si", "Si", "Hf", "Hf", "Si", "Si", "Cu", "Cu", "Si", "Si", "Hf", "Hf", "Si", "Si", "Hf", "Hf", "Hf", "Hf", "Si", "Si", "Hf", "Hf"], "cartesian_positions_angstrom": [[-0.73, 6.792, -18.757], [-2.9, 3.728, -18.701], [-0.902, 2.301, -18.623], [1.274, 5.385, -18.618], [-4.154, 9.194, -18.63], [-6.278, 6.125, -18.623], [-3.364, 6.347, -17.955], [-1.114, 9.424, -17.94], [-3.371, 10.978, -17.284], [-5.597, 7.927, -17.143], [1.476, 7.593, -17.035], [-0.722, 4.476, -17.004], [0.485, 1.243, -16.548], [2.68, 4.419, -16.5], [-1.282, 7.087, -16.498], [-3.315, 4.16, -16.365], [-5.568, 5.552, -15.758], [-3.374, 8.704, -15.724], [-0.582, 8.874, -15.112], [0.569, 6.186, -14.831], [-2.032, 2.573, -14.592], [0.581, 3.48, -14.462], [-5.927, 8.11, -14.572], [-3.922, 11.364, -14.476], [-2.384, 5.998, -14.42], [-4.163, 4.227, -13.202], [-0.126, 6.349, -12.227], [-2.372, 7.971, -12.221], [2.245, 7.656, -12.068], [-4.313, 12.305, -11.985], [-6.54, 7.721, -11.914], [-4.37, 6.321, -11.564], [-0.04, 4.728, -10.007], [-2.122, 3.05, -9.879], [2.148, 3.18, -9.847], [-4.362, 10.809, -9.795], [-2.2, 9.27, -9.823], [-4.33, 4.548, -9.616], [0.002, 6.155, -7.708], [-6.581, 7.777, -7.669], [-2.184, 7.705, -7.653], [2.193, 7.72, -7.662], [-4.363, 12.371, -7.634], [-4.4, 6.224, -7.567], [-2.185, 9.27, -5.463], [-6.555, 9.27, -5.463], [-2.185, 3.09, -5.463], [-4.37, 4.635, -5.463], [-4.37, 10.816, -5.463], [0.0, 4.635, -5.463], [-4.37, 6.18, -3.278], [-4.37, 12.361, -3.278], [0.0, 6.18, -3.278], [-2.185, 7.725, -3.278], [-6.555, 7.725, -3.278], [2.185, 7.725, -3.278], [-2.185, 9.27, -1.092], [-6.555, 9.27, -1.092], [-2.185, 3.09, -1.092], [-4.37, 4.635, -1.092], [-4.37, 10.816, -1.092], [0.0, 4.635, -1.092], [-4.37, 6.18, 1.092], [-8.74, 6.18, 1.092], [0.0, 6.18, 1.092], [-2.185, 7.725, 1.092], [-6.555, 7.725, 1.092], [2.185, 7.725, 1.092], [-2.185, 9.27, 3.278], [-6.555, 9.27, 3.278], [-2.185, 3.09, 3.278], [-4.37, 4.635, 3.278], [-4.37, 10.816, 3.278], [0.0, 4.635, 3.278], [-4.37, 6.18, 5.463], [-8.74, 6.18, 5.463], [0.0, 6.18, 5.463], [-2.185, 7.725, 5.463], [-6.555, 7.725, 5.463], [2.185, 7.725, 5.463], [-4.375, 4.701, 7.63], [-4.365, 10.756, 7.64], [-2.209, 3.102, 7.632], [-0.022, 4.623, 7.64], [2.154, 3.081, 7.652], [-2.167, 9.265, 7.67], [-0.002, 6.261, 9.739], [-2.059, 1.48, 9.75], [-4.27, 6.074, 9.958], [-4.332, 12.198, 9.883], [-6.5, 7.751, 10.023], [-2.212, 7.85, 9.98], [-4.331, 3.702, 11.073], [-6.539, 5.335, 12.048], [-4.266, 8.25, 12.082], [-0.431, 5.446, 12.224], [3.486, 5.007, 12.275], [-2.34, 2.369, 12.312], [1.405, 2.041, 12.585], [-1.166, 8.299, 13.162], [-3.286, 5.352, 13.248], [-5.482, 6.831, 13.904], [-3.193, 9.883, 13.878], [1.531, 6.464, 14.243], [-0.593, 3.415, 14.292], [-8.209, 6.425, 14.592], [-5.954, 9.501, 14.659], [-3.294, 2.974, 14.693], [-1.14, 6.07, 14.87], [-3.365, 7.657, 15.442], [-5.524, 4.564, 15.453], [-0.357, 7.88, 16.168], [-2.584, 4.749, 16.199], [-3.74, 10.261, 16.245], [-5.944, 7.156, 16.252], [2.993, 5.478, 16.252], [0.819, 2.377, 16.267], [0.421, 4.976, 16.919], [-1.776, 1.9, 16.9], [-4.004, 3.466, 17.551], [-1.798, 6.558, 17.527], [-7.914, 6.237, 17.906], [-5.718, 9.329, 17.908], [-4.462, 6.119, 18.232], [-2.282, 9.203, 18.233], [0.345, 2.71, 18.574], [2.536, 5.808, 18.569], [0.311, 7.377, 19.188], [-1.877, 4.287, 19.186], [-6.449, 5.204, 19.888], [-4.259, 8.294, 19.898], [-1.067, 1.397, 19.93], [1.112, 4.494, 19.917], [-4.454, 3.793, 19.906], [-2.271, 6.886, 19.902], [-6.84, 7.8, 20.634], [-4.652, 10.886, 20.641], [1.872, 6.276, 21.277], [-0.32, 3.186, 21.279], [-2.063, 9.056, 21.557], [-4.254, 5.97, 21.541], [-2.98, 2.745, 21.889], [-0.788, 5.851, 21.887], [-6.908, 5.537, 22.237], [-4.737, 8.623, 22.272], [1.785, 4.01, 22.93], [-0.38, 0.92, 22.943]]}}], "notes_on_the_results": {"notes": ["the search could add or remove atoms at the chemical potentials given, as if from a reservoir, and the interface energy includes what that gained; had the two crystals been their only source, with pure elements left over, the same cells would give 1.83 J/m², or less if those elements reacted in turn"]}, "run_times": ["structure search with the learned potential PET-MAD, 4 runs (147 to 205 atoms): 826 to 1,375 s each on 16 vCPUs (AMD EPYC).", "r²SCAN relaxation in our DFT code, 4 runs (147 to 205 atoms): 199 to 908 s each on 16 vCPUs (AMD EPYC, Intel Xeon).", "r²SCAN single point in our DFT code (200 atoms): 1,148 s on 60 vCPUs (Intel Xeon).", "r²SCAN single point in our DFT code, 2 runs (201 to 205 atoms): 208 to 352 s each on 60 vCPUs (AMD EPYC, Intel Xeon).", "r²SCAN single point in our DFT code (147 atoms): 1,120 s on 16 vCPUs (AMD EPYC)."]}